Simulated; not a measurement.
{"formula": "YAgSn", "space_group": "P6_3mc", "property": "Seebeck coefficient against doping and temperature", "of": {"carriers": "electrons"}, "method": {"name": "Boltzmann equation at a constant relaxation time, on HSE06's bands with spin–orbit coupling, as our own script fitted them to its levels and r²SCAN's", "program": "The DFT code and BoltzTraP2 26.3.1", "known_error": "In our tests on five undoped semimetals at 300 K, it had the wrong sign in two, and missed the measured coefficients by 8 to 79 μV/K, while it gave another, Fe₂VAl, a false gap of about 1 eV. In later tests with the DFT code on ScAs and WSi₂, whose bands overlap by over 1 eV, it had the right signs, and missed their small coefficients by up to 7 μV/K. Our only test on a doped crystal whose bands overlap by over 0.1 eV in r²SCAN was Cu₃SbSe₄, which is really a semiconductor, and there it missed measured coefficients by up to 370 μV/K."}, "notes": ["Each mass is that of one parabolic band with as many electrons and the same conductivity or Seebeck coefficient. Those are of the electrons alone, and count the undoped crystal's own among them.", "The values without an axis are for grains of all orientations side by side.", "While one sign of carrier conducts, the coefficient depends on how the relaxation time changes with energy, and not on its length. The second set of values has scattering in proportion to the density of states, which in doped crystals missed measurements by more, nearly always falling short, and sometimes had the wrong sign. Among undoped semimetals it had the measured sign in CoSi, NbP, NbAs, TaAs and ScAs, but on r²SCAN's bands not in Fe₂VAl.", "Doping only moves the Fermi level in the static crystal's bands, which is crude at 10²¹ per cm³. Phonon drag and polarons are left out, and whether the crystal can be so doped or so heated isn't calculated."], "caution": "Some of these results are doubtful; see the notes after them.", "values": {"net_doping_per_cm3": [1e+18, 1e+19, 1e+20, 1e+21], "seebeck_coefficient_microvolt_per_K": {"300 K": [-13, -13, -13, -13], "600 K": [-23, -23, -24, -26], "900 K": [-28, -28, -30, -36]}, "seebeck_coefficient_with_scattering_by_density_of_states_microvolt_per_K": {"300 K": [9, 9, 8, 8], "600 K": [24, 23, 22, 18], "900 K": [29, 29, 30, 27]}, "seebeck_coefficient_by_axis_microvolt_per_K": {"a": {"300 K": [-13, -13, -12, -12], "600 K": [-22, -23, -23, -22], "900 K": [-28, -28, -29, -31]}, "c": {"300 K": [-14, -14, -15, -20], "600 K": [-25, -25, -28, -41], "900 K": [-29, -29, -34, -58]}}, "conductivity_over_relaxation_time_1e18_per_ohm_m_s": {"300 K": [73, 74, 76, 100], "600 K": [73, 74, 76, 100], "900 K": [74, 75, 77, 99]}, "conductivity_over_relaxation_time_by_axis_1e18_per_ohm_m_s": {"a": {"300 K": [92, 93, 96, 120], "600 K": [92, 92, 96, 120], "900 K": [93, 93, 96, 120]}, "c": {"300 K": [35, 35, 37, 54], "600 K": [36, 36, 37, 54], "900 K": [38, 38, 39, 55]}}, "undoped_seebeck_coefficient_microvolt_per_K": {"300 K": -13, "600 K": -23, "900 K": -28}, "undoped_seebeck_coefficient_with_scattering_by_density_of_states_microvolt_per_K": {"300 K": 9, "600 K": 24, "900 K": 29}, "undoped_seebeck_coefficient_by_axis_microvolt_per_K": {"a": {"300 K": -13, "600 K": -22, "900 K": -28}, "c": {"300 K": -14, "600 K": -24, "900 K": -28}}, "undoped_conductivity_over_relaxation_time_1e18_per_ohm_m_s": {"300 K": 73, "600 K": 73, "900 K": 74}, "undoped_conductivity_over_relaxation_time_by_axis_1e18_per_ohm_m_s": {"a": {"300 K": 92, "600 K": 92, "900 K": 93}, "c": {"300 K": 35, "600 K": 36, "900 K": 38}}, "undoped_carriers_of_each_sign_per_cm3": {"300 K": 3.5e+20, "600 K": 3.7e+20, "900 K": 4.1e+20}, "fermi_level_above_the_conduction_band_bottom_eV": {"300 K": [0.17, 0.18, 0.2, 0.35], "600 K": [0.16, 0.17, 0.19, 0.34], "900 K": [0.15, 0.15, 0.17, 0.33]}, "conductivity_mass_in_electron_masses": {"300 K": [0.37, 0.37, 0.38, 0.49], "600 K": [0.39, 0.39, 0.4, 0.5], "900 K": [0.43, 0.43, 0.44, 0.54]}, "seebeck_mass_in_electron_masses": {"300 K": [0.95, 0.95, 0.95, 1.0], "600 K": [0.97, 0.97, 0.97, 1.0], "900 K": [1.0, 1.0, 1.0, 1.1]}, "highest_power_factor_over_relaxation_time_1e10_W_per_m_K2_s": {"300 K": 1.7, "600 K": 6.6, "900 K": 13}, "doping_at_that_power_factor_per_cm3": {"300 K": 1e+21, "600 K": 1e+21, "900 K": 1e+21}, "seebeck_coefficient_at_that_power_factor_microvolt_per_K": {"300 K": -13, "600 K": -26, "900 K": -36}, "overlap_of_these_bands_eV": 0.92}, "structure": {"cell": {"a": 4.705, "c": 7.447}, "sites": [["Y", "2a", 0, 0, 0], ["Ag", "2b", "1/3", "2/3", 0.1854], ["Sn", "2b", "1/3", "2/3", 0.7806]], "relaxed_in": "r²SCAN", "starting_structure": "a calculated one from the Materials Project"}, "ground_state": {"method": "r²SCAN", "program": "dft", "energy_above_hull_meV_per_atom": 0, "magnetic_order": "none"}, "notes_on_the_results": {"notes": ["The bands are r²SCAN's, corrected by a fit to HSE06's own levels at 50 k-points. Near the edges the fit misses a point that is left out of it by about 7 meV, on average.", "The bands have an overlap of 0.92 eV, against an overlap of 0.78 eV in r²SCAN with spin–orbit coupling. A narrow gap or an overlap can change much with the method, and these results with it.", "Within 0.3 eV of their bottom, the conduction bands have minima at M (3 valleys). Valleys with a barrier of under 15 meV between them count as one.", "BoltzTraP2 interpolated the bands from 663 k-points that symmetry leaves distinct, and misses further points in and around the overlap by about 2 meV.", "If the real crystal has a gap, even HSE06 may leave it too narrow or closed, since the structure was relaxed without one, which can move the bonds that set it.", "The undoped crystal's own electrons and holes change the coefficient by 10 μV/K or more up to 10²¹ per cm³ at 300 K, up to 10²¹ at 600 K and up to 10²¹ at 900 K, and the second set's often at heavier doping and lower temperature too. Those values hang on the overlap, and on giving electrons and holes the same relaxation time.", "The undoped values hang on the overlap, and the coefficient above all on the assumption that electrons and holes have the same relaxation time. At 300, 600 and 900 K the two sets disagree even in its sign, so the bands alone don't settle it.", "The highest power factor is sought among the dopings of 10¹⁷ to 10²¹ per cm³ that give the coefficient the carriers' own sign, and leave the Fermi level within 0.5 eV of the overlap. At 300, 600 and 900 K it is still rising at one of those limits. At 300, 600 and 900 K its coefficient is under 100 μV/K in size, so the carriers' own conduction of heat would leave a poor thermoelectric.", "The remaining notes are on the crystal's structure and ground state.", "Learned potentials relaxed some other structures of this formula and put them higher, and DFT didn't calculate them, so one may still be lower."]}, "run_times": {"this_property": ["r²SCAN+SOC single point with band energies, 10 runs (6 atoms, 486 k-points): from 13 s (bands at 8 k-points) to 32 s (bands at 121 k-points) on 16 vCPUs (AMD EPYC), summing to 4.2 min.", "Gaussian-process model of a hybrid's correction to the bands, 4 runs: 2 s each on 4 vCPUs (Intel Xeon), summing to 8 s.", "HSE06+SOC single point with band energies, 3 runs (6 atoms, 48 k-points, light settings): from 4.0 min (bands at 12 k-points) to 5.8 min (bands at 18 k-points) on 16 vCPUs (AMD EPYC), summing to 14 min.", "BoltzTraP2, band interpolation and Boltzmann transport (6 atoms, 22 bands, 663 irreducible k-points): 37 s on 4 vCPUs (AMD EPYC).", "BoltzTraP2, band interpolation and search for valleys (6 atoms, 22 bands, 663 irreducible k-points): 26 s on 4 vCPUs (AMD EPYC).", "Together these used 5.0 vCPU-hours."]}}